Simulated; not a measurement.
{"formula": "Y6Ge2PS3", "space_group": "C2/m", "property": "electric field gradients and quadrupole couplings", "method": {"name": "r²SCAN", "program": "dft", "known_error": "In our tests on 74 crystals, 83 quadrupole couplings of various elements lay typically 10% from the measured ones, and within 25% four times in five, though small ones can be far off."}, "notes": ["The gradients are for atoms at rest. Vzz is the tensor's principal value of largest size. A coupling is the size of eQVzz/h, for the isotope's tabulated quadrupole moment Q (Stone, IAEA, INDC(NDS)-0833, 2021). A site's number counts its element's sites in the structure's order."], "caution": "Some of these results are doubtful; see the notes after them.", "structure": {"cell": {"a": 17.552, "b": 4.032, "c": 8.051, "beta": 103.16}, "sites": [["Y", "4i", 0.1646, 0, 0.0852], ["Y", "4i", 0.1669, 0, 0.581], ["Y", "4i", 0.4981, 0, 0.7555], ["Ge", "4i", 0.3337, 0, 0.6682], ["P", "2a", 0, 0, 0], ["S", "2c", 0, 0, 0.5], ["S", "4i", 0.3347, 0, 0.1659]], "relaxed_in": "r²SCAN", "starting_structure": "a calculated one from the Alexandria database"}, "values": {"sites": {"Y1": {"Vzz_1e21_V_per_m2": 2.57, "asymmetry": 0.4}, "Y2": {"Vzz_1e21_V_per_m2": 1.02, "asymmetry": 0.15}, "Y3": {"Vzz_1e21_V_per_m2": -2.55, "asymmetry": 0.25}, "Ge": {"Vzz_1e21_V_per_m2": 0.55, "asymmetry": 0.39, "isotope": "73Ge", "quadrupole_coupling_size_MHz": 2.59, "highest_NQR_line_MHz": 0.426}, "P": {"Vzz_1e21_V_per_m2": 0.88, "asymmetry": 0.74}, "S1": {"Vzz_1e21_V_per_m2": -1.62, "asymmetry": 0.15, "Vzz_axis": "at 38° to its shortest bond (to Y)", "isotope": "33S", "quadrupole_coupling_size_MHz": 2.72, "highest_NQR_line_MHz": 1.37}, "S2": {"Vzz_1e21_V_per_m2": -1.52, "asymmetry": 0.01, "Vzz_axis": "at 50° to its shortest bond (to Y)", "isotope": "33S", "quadrupole_coupling_size_MHz": 2.55, "highest_NQR_line_MHz": 1.27}}}, "ground_state": {"method": "r²SCAN", "program": "dft", "energy_above_hull_meV_per_atom": 15, "magnetic_order": "none"}, "notes_on_the_results": {"notes": ["By Löwdin's projections, S1's p orbital along the axis of Vzz holds 1.60 electrons, and the two across it 1.60 each on average; S2's p orbital along the axis of Vzz holds 1.60 electrons, and the two across it 1.60 each on average. These counts move charge from anions to cations, so they compare only between sites with like neighbours, and to about 0.03 electron. In our tests an imbalance of under 0.2 electron followed the gradient poorly.", "At Y1, Y2, Y3, Ge and P, a coarser mesh of k-points may change the gradient by up to a quarter, or by 0.04 × 10²¹ V/m² where it is small."]}, "run_times": {"this_property": ["r²SCAN single point with electric field gradients, 2 runs (12 atoms): 11 s (288 k-points) and 20 s (756 k-points) on 16 vCPUs (AMD EPYC).", "r²SCAN single point (12 atoms, 288 k-points): 19 s on 16 vCPUs (AMD EPYC).", "Together these used 13 vCPU-minutes."]}}